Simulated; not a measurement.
{"formula": "MgRhIn4", "space_group": "Pmma", "property": "optical response and colour of a metal", "method": {"name": "r²SCAN", "program": "dft", "known_error": "In our tests on 21 metals, its reflectance near 633 nm missed the measured one by 4 percentage points in the median, but by 19 to 28 in copper, TiN and AuAl₂, and in an earlier test by 38 in VN."}, "notes": ["The spectrum is that of independent particles, without local fields or spin–orbit coupling. The free electrons' damping isn't calculated, but taken as 0.1 eV. The transitions between bands are smeared by 0.1 eV, and their lifetimes, which would smooth peaks and dips, are left out.", "A reflectance is a flat surface's at normal incidence, and the colour is that of its mirror reflection in daylight. They and ε are means over polarisations. The film is free-standing and has that mean ε, and the sunlight is AM1.5G. The sphere is far smaller than the wavelength, and a value for a range is a mean over photon energy.", "The lowest plasmon is taken as the first energy at which ε₁ rises through zero with an ε₂ under 2, or under 5 if that zero is sharp. The strongest peak of energy loss can lie far higher. Over 8 eV ε₁ often grazes zero, so the plasmon can be many eV wide, and another zero could have counted. Its energy hasn't been tested against measurement."], "caution": "The crystal's structure or ground state is in some doubt; see the notes after the results.", "values": {"unscreened_plasma_energy_of_free_electrons_eV": 4.38, "least_unscreened_plasma_energy_over_polarisations_eV": 3.84, "polarisation_of_plasmon_and_onset": "along b", "lowest_plasmon_eV": 12.44, "interband_onset_eV": null, "reflectance_percent": {"450 nm": 63, "550 nm": 66, "633 nm": 67, "650 nm": 67}, "permittivity_at_633_nm": {"ε1": -11, "ε2": 34}, "interband_ε2": {"0.5 eV": 45, "0.75 eV": 32, "1 eV": 45, "1.25 eV": 43, "1.5 eV": 44, "2 eV": 32, "3 eV": 16, "5 eV": 5.3}, "plasmonic_quality_−ε1/ε2_at_633_nm": 0.31, "colour_CIELAB": {"L*": 85, "a*": 0, "b*": 2, "C*": 2}, "sunlight_absorbed_by_an_opaque_piece_percent": 35, "daylight_through_a_10_nm_film_percent": 15, "width_of_hyperbolic_range_eV": 0.0, "absorption_of_a_small_sphere_in_water_um2_per_um3": {"400 to 700 nm": 11, "700 to 1350 nm": 3.3}, "mean_interband_ε2_from_800_to_2500_nm": 41}, "structure": {"cell": {"a": 8.906, "b": 4.161, "c": 7.155}, "sites": [["Mg", "2e", 0.25, 0, 0.428], ["Rh", "2e", 0.25, 0, 0.8015], ["In", "2a", 0, 0, 0], ["In", "2f", 0.25, 0.5, 0.0889], ["In", "4j", 0.0665, 0.5, 0.6834]], "relaxed_in": "r²SCAN", "starting_structure": "a guess, made by putting other elements into another crystal's structure, and relaxing or resizing it with learned potentials"}, "ground_state": {"method": "r²SCAN", "program": "dft", "energy_above_hull_meV_per_atom": 25, "magnetic_order": "none"}, "notes_on_the_results": {"notes": ["The free electrons' plasma energy is 4.38 eV (4.0 along a, 5.2 along b and 3.8 along c). The plasmon is given for light polarised along b, where the crystal conducts best. That polarisation's ε₁ first rises through zero at 0.96 eV, but with an ε₂ of 33 that is too damped to count as a plasmon. The lowest zero that is sharp, or has little loss, is the plasmon at 12.44 eV.", "Up to 8 eV, the mean ε₂ of the transitions between bands has a local peak of 45 at 1.1 eV. For light polarised along b, the ε₂ of the transitions between bands is already over 1 at 0.3 eV, the lowest energy that is looked at, so no onset is given. A clear window, in which it stays under 1 just above the plasmon, is looked for only where the plasmon lies under 5 eV.", "At 633 nm, depending on the polarisation, it reflects 70% along a, 62% along b and 69% along c, a contrast of 8 points.", "The absorption of a small sphere of it in water has no strong, clear peak between 0.5 and 5 eV, but rises to 89 μm² per μm³ by 5 eV. The sphere's plasmon needs ε₁ near −3.5 and a small ε₂.", "From 0.62 eV to 0.95 eV, ε₁ is negative for one polarisation and positive for another. But to count as hyperbolic it has to be larger in size than ε₂ in both, and no such range is 0.05 eV wide. Within that stretch it comes nearest at 0.73 eV, where ε is 10 + 44i along a, −18 + 30i along b and 19 + 32i along c.", "The remaining notes are on the crystal's structure and ground state.", "Another structure of this formula, one from Alexandria in space group I4/mcm, lies 14 meV per atom below the crystal."]}, "run_times": {"this_property": ["r²SCAN single point with independent-particle optics (12 atoms, 240 k-points, 120-point k-mesh for the optics, 167 bands, k·p interpolation between the k-points): 6.2 min on 4 vCPUs (Intel Xeon)."]}}